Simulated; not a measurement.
{"film": "amorphous InGaZnO₄", "defect": "one H in an oxygen vacancy", "method": "Plane-wave PAW DFT in VASP 6.6.1, with the potentials In_d, Ga_d_GW, Zn, O and H, at 450 eV, in a periodic amorphous cell of about 72 metal atoms, made self-consistent at the one k-point (¼, ¼, ¼). Each run begins with a rough one in PBEsol, which in a charged cell gives a BRMIX warning, as it starts from neutral atoms. Every run is a single point at a structure that r²SCAN relaxed in our DFT code, in a cell that a learned potential had quenched. A defect's structure is a minimum from a search about one site. It needn't be the lowest there, nor its charge the stable one. The cell has one defect for about 100 O, and a uniform background cancels any charge. Its O are matched to the perfect film's by the least movement, which also names any vacant site, and a distance from the defect is from the nearest of that site and its H. r²SCAN and LAK are meta-GGAs, and HSE06 is a screened hybrid. A quadrupole coupling, as NMR sees it, is C_Q = eQV_zz/h, where V_zz is the largest principal value in size of the electric field gradient at the nucleus, with the atoms at rest and no spin. η is that tensor's asymmetry, from 0 to 1, and near 1 the sign of C_Q means little. Q is 2.85783 for ²H, −25.58 for ¹⁷O, 772 for ¹¹⁵In, 107 for ⁷¹Ga and 122 for ⁶⁷Zn, in mb (Pyykkö, Mol. Phys. 116, 1328, 2018), the last good to 8%. The cores are frozen, so their polarisation is left out. The atoms described are any H, any hydroxyl's O, the nearest metal to any H on metal and, where electrons are trapped, the nearby metal or pair of metals whose spheres gain most s electrons in r²SCAN. Beside an H, those must also match the metals that hold the electrons in our DFT code. If that leaves no O or no metal, the most changed one is added, which is that within 4 Å whose 1s level the defect moves most, up or down. In, Ga and Zn count as bonded to O within 2.65, 2.35 and 2.5 Å, and to H within 2.45, 2.2 and 2.25, and H to O within 1.3.", "film's_making": "The film is modelled by 8 cubic, periodic and stoichiometric cells of 168 atoms, with no surface and no hydrogen of their own. A learned potential cooled each from a melt, at 10 K/ps from 1,900 to 700 K, at no pressure. r²SCAN relaxed the cells to zero pressure, though a cube keeps a shear stress of about 1 GPa, and aged them: it put a vacancy (neutral, and +2) or a proton at each O, or a hydride beside each metal atom, relaxed, undid that and relaxed again, and kept any form that was over 0.04 eV lower with no O–O or metal–metal bond. A wider search can still find lower ones. A sputtered or ALD film isn't made so, and its structure may differ.", "known_errors": "Against PySCF's r²SCAN with all electrons in 11 small molecules, the gradients at In, Ga and Zn were on average 10 to 12% too small with the usual potentials, and 2 to 4% with semicore ones, which free the next s and p shells. With either they were about 4% too small at O, and 3% too large at H. In four cells of amorphous InGaZnO₄, semicore potentials raised In's by 10%, Ga's by 9% and Zn's by 4%. No value here is corrected for that. In five defects' cells with the usual potentials, a cutoff of 600 eV or four k-points moved an element's in r²SCAN by under 1% on average. No larger cell was tried, and no second code has repeated a film.", "lab_check": "Against seven measured couplings of Zn, Ga and O in crystalline oxides and hydroxides, r²SCAN's median miss was 20%, which misses our bar of 15%, LAK's 20% and HSE06's 18%. r²SCAN's were 20 to 26% too small at three Ga, 43% at the one Zn, and up to 17% too large at three O. With semicore potentials, which we tried afterwards, its median miss was 18%. We found none at In or H, or in a film.", "series": "Quadrupole couplings: single H atoms in oxygen vacancies in amorphous InGaZnO₄", "cell": {"name": "cell 1, site 81, from a later search", "atoms_with_no_defect": "In24 Ga24 Zn24 O96", "side_Å": 12.93, "film's_density_g/cm³": 5.84}, "charge": "−1", "hydrogen_is": "H on metal", "metals_about_the_vacant_site_in_the_perfect_film": "InGa2", "atoms_within_4_Å_of_the_defect_or_described_below,_by_their_numbers_in_this_cell,_xyz_in_Å": "the vacant site: -0.90 0.53 0.98; H 167: 0.00 0.00 0.00; Ga 44: -1.59 1.98 0.58; In 0: 1.45 0.14 0.90; Ga 43: -2.17 0.07 2.14; Zn 61: -0.82 -2.13 0.12; O 116: -1.65 -1.23 -1.41; O 135: -0.77 2.12 -1.14; O 155: 0.66 -2.06 1.44; Zn 67: -1.33 0.71 -2.16; O 100: -2.19 -1.84 1.59; O 129: 2.37 -0.06 -1.50; O 85: -1.14 -0.54 3.72; O 99: -0.56 3.48 1.00; O 140: 0.75 -2.57 -1.60; O 157: 2.12 2.19 0.64; O 102: -2.53 2.48 2.99; O 154: 1.63 0.77 2.99; O 147: -3.32 2.77 0.15; O 127: -0.03 0.05 -3.49; Ga 41: 2.48 -1.86 -1.72; Zn 70: -0.37 -2.24 3.12; O 80: -4.34 -0.08 0.20; O 74: -3.94 -0.10 2.83; Zn 51: 0.31 0.56 4.40; In 8: 0.87 3.47 -0.70; O 141: 3.15 -0.90 1.70; In 2: -0.62 -1.93 -3.19; In 7: 1.86 1.11 -3.27; Zn 68: 3.59 1.52 -0.69", "about_this_form": ["A wider search in r²SCAN has since found a lower form at this site and charge.", "Its H is bonded as at charge +1, and metals nearby trap the two further electrons. Except in Ga-rich films with no In, such forms nearly always lie over their site's form at +1 in HSE06, even with the Fermi level at the conduction edge."], "nuclei": [{"nucleus": "²H of atom 167", "is": "an H on metal", "neighbours_(and_how_many_O_each_metal_has)": "In at 1.71 Å (5 O); nearest O at 2.49 and 2.53 Å", "C_Q_MHz": {"r²SCAN": 0.062, "LAK": 0.065, "HSE06": 0.062}, "η": {"r²SCAN": 0.13, "LAK": 0.14, "HSE06": 0.14}}, {"nucleus": "¹⁷O of atom 155", "is": "the most changed O within 4 Å", "neighbours_(and_how_many_O_each_metal_has)": "Zn at 1.98 Å (5 O), Zn at 1.99 Å (5 O), In at 2.09 Å (6 O), In at 2.40 Å (5 O)", "from_the_defect_Å": 2.6, "in_the_perfect_film": "Zn at 2.00 Å (5 O), Zn at 2.00 Å (4 O), In at 2.13 Å (6 O), In at 2.20 Å (6 O)", "moved_from_there_Å": 0.28, "in_the_perfect_film_in_r²SCAN": {"C_Q_MHz": -1.79, "η": 0.59}, "C_Q_MHz": {"r²SCAN": 2.29, "LAK": 2.19, "HSE06": 2.36}, "η": {"r²SCAN": 0.78, "LAK": 0.76, "HSE06": 0.86}}, {"nucleus": "¹¹⁵In of atom 0", "is": "the nearest metal to an H on metal", "neighbours": "O at 2.15, 2.17, 2.19, 2.40 and 2.59 Å; H at 1.71 Å; nearest metal Zn at 3.00 Å", "from_the_defect_Å": 1.71, "in_the_perfect_film": "O at 2.15, 2.20, 2.20, 2.22, 2.28 and 2.28 Å; nearest metal Zn at 3.05 Å", "moved_from_there_Å": 0.19, "in_the_perfect_film_in_r²SCAN": {"C_Q_MHz": -135, "η": 0.27}, "C_Q_MHz": {"r²SCAN": -451, "LAK": -448, "HSE06": -472}, "η": {"r²SCAN": 0.66, "LAK": 0.65, "HSE06": 0.66}}, {"nucleus": "⁷¹Ga of atom 43", "is": "a metal with a share of the trapped electrons", "neighbours": "O at 1.91, 1.98 and 1.98 Å; nearest metal Ga at 2.54 Å", "from_the_defect_Å": 1.79, "in_the_perfect_film": "O at 1.89, 1.89, 1.93, 2.06 and 2.07 Å; nearest metal Zn at 2.92 Å", "moved_from_there_Å": 0.18, "s_electrons_gained_in_r²SCAN": 0.14, "in_the_perfect_film_in_r²SCAN": {"C_Q_MHz": -21.0, "η": 0.8}, "C_Q_MHz": {"r²SCAN": -27.7, "LAK": -29.4, "HSE06": -28.7}, "η": {"r²SCAN": 0.39, "LAK": 0.37, "HSE06": 0.38}}, {"nucleus": "⁷¹Ga of atom 44", "is": "a metal with a share of the trapped electrons", "neighbours": "O at 1.86, 1.91 and 1.95 Å; nearest metal Ga at 2.54 Å", "from_the_defect_Å": 1.65, "in_the_perfect_film": "O at 1.85, 1.89, 1.90, 1.91 and 2.19 Å; nearest metal Zn at 2.93 Å", "moved_from_there_Å": 0.37, "s_electrons_gained_in_r²SCAN": 0.1, "in_the_perfect_film_in_r²SCAN": {"C_Q_MHz": -8.8, "η": 0.54}, "C_Q_MHz": {"r²SCAN": -23.9, "LAK": -25.5, "HSE06": -25.0}, "η": {"r²SCAN": 0.28, "LAK": 0.27, "HSE06": 0.29}}], "other_atoms_within_4_Å": {"columns": "the atom (and its neighbours), its distance from the defect in Å, C_Q in MHz in the perfect film in r²SCAN, the same here in r²SCAN, LAK and HSE06, and η here in r²SCAN", "rows": ["Zn 61 (5 O) 2.29 -17.1 -18.7 -19.1 -19.3 0.52", "O 116 (In2Zn2) 2.49 1.78 1.84 1.72 1.97 0.45", "O 135 (InGaZn) 2.53 4.85 5.07 4.72 5.25 0.52", "Zn 67 (4 O) 2.63 -27.5 -27.9 -28.2 -29.2 0.91", "O 100 (Ga2Zn2) 2.77 -3.17 -4.12 -3.95 -4.22 0.69", "O 129 (In2GaZn) 2.81 4.51 4.83 4.54 5.01 0.31", "O 85 (InGaZn2) 2.96 -1.69 -1.91 -1.88 -1.95 0.01", "O 99 (In2Ga) 2.97 4.11 4.32 3.97 4.63 0.51", "O 140 (InGa2Zn) 3.11 3.98 3.64 3.51 3.76 0.86", "O 157 (In3Zn) 3.11 -1.92 -2.46 -2.42 -2.53 0.77", "O 102 (In2Zn, was In2Ga2) 3.24 3.49 -3.46 -3.36 -3.63 0.78", "O 154 (In2GaZn) 3.24 -1.67 -1.69 -1.65 -1.77 0.12", "O 147 (Ga2Zn) 3.40 5.11 4.37 4.06 4.50 0.22", "O 127 (In3Zn) 3.49 -2.24 -2.24 -2.08 -2.42 0.48", "Ga 41 (4 O) 3.54 -8.0 -7.8 -7.7 -8.2 0.89", "Zn 70 (5 O, was 4 O) 3.55 26.4 33.9 34.7 34.2 0.57", "O 80 (InGa2) 3.58 5.17 5.88 5.64 6.03 0.10", "O 74 (Ga3) 3.62 5.37 5.07 4.77 5.27 0.32", "Zn 51 (4 O) 3.63 23.1 24.1 24.5 24.4 0.54", "In 8 (6 O) 3.64 -133 -133 -130 -142 0.81", "O 141 (In3Ga) 3.69 3.44 3.73 3.49 3.89 0.13", "In 2 (5 O) 3.78 236 220 219 232 0.83", "In 7 (5 O) 3.92 272 273 270 289 0.48", "Zn 68 (5 O) 3.96 -22.7 -19.7 -20.1 -20.3 0.64"]}, "run_times": ["r²SCAN ground state, with core levels and field gradients, in VASP, 2 runs (168 atoms): 577 to 617 s each on 16 vCPUs (AMD EPYC).", "LAK ground state, with core levels and field gradients, in VASP (168 atoms): 773 s on 16 vCPUs (AMD EPYC).", "HSE06 ground state, with core levels and field gradients, in VASP (168 atoms): 3,554 s on 16 vCPUs (Intel Xeon)."]}